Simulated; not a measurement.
{"formula": "ZrTa3Fe8", "space_group": "R3m", "property": "orbital make-up of the electronic states", "method": {"name": "r²SCAN, with Löwdin's projections of the states", "program": "our DFT code", "known_error": "In our tests on 61 crystals, our DFT code and VASP agreed within 0.05 eV on a centre and 1 point on a share nine times in ten, but another choice of orbitals often changes a share by 10 to 60% of itself, and typically moves a centre by 0.1 eV, or by 0.3 for an early metal's d and 0.7 for a metal's p."}, "notes": ["Our DFT code projects the states on free atoms' orbitals, made orthogonal by Löwdin's method, and our own script averages over energy, so counts and shares are approximate.", "A shell's centre is the mean energy of the middle 80% of its filled states, over all its element's atoms, and its marks are the means around their 10% and 90% points. Its count includes its share of the bonds, so a formally empty shell has one too.", "Energies are from the Fermi level, and states are counted down to −12 eV, or −17 for Zr 4d and Ta 5d. A shell may have gaps between its marks, so its centre is a mean and needn't be a level. Weight in a distant band can pull a mark far out, and the centre too.", "Densities of states are of both spins, and are converged to about 5%, except beside narrow peaks and in dips. Those at the Fermi level are averaged over about 0.1 eV, so beside a steep edge they take in its tail.", "The rest of the states lies in shells that aren't named, such as most elements' outer s, or in no orbital, as between the atoms. Most metals' empty p shells aren't projected on, so their neighbours' counts and shares take in part of that weight.", "These states are calculated without spin–orbit coupling, which would split Ta 5d.", "The remaining notes are on the crystal's structure and ground state.", "r²SCAN puts the magnetic metals Cr, Fe and Co too low in energy beside many of their compounds, so one that has been made can seem unstable, most of all where that element is among its competing phases.", "r²SCAN can give a metal moments that are too large, or that the real one lacks, and can choose the wrong order."], "values": {"filled_shells": {"Zr 4d": {"electrons_per_atom": 3.2, "centre_eV": -2.61, "lower_mark_eV": -4.9, "upper_mark_eV": -0.8}, "Ta 5d": {"electrons_per_atom": 4.1, "centre_eV": -2.56, "lower_mark_eV": -4.9, "upper_mark_eV": -0.5}, "Fe 3d": {"electrons_per_atom": 6.7, "centre_eV": -2.72, "lower_mark_eV": -4.6, "upper_mark_eV": -1.1}}, "states_at_the_fermi_level_per_eV_per_atom": 0.87, "mean_states_per_eV_per_atom_in_ranges_from_the_fermi_level": {"−1.5 to 0 eV": 0.91, "−0.3 to 0 eV": 0.75, "0 to 0.3 eV": 0.88, "0 to 1.5 eV": 1.07}, "shares_at_the_fermi_level_percent": {"Ta 5d": 43, "Fe 3d": 43, "Zr 4d": 6, "the rest": 8}, "states_at_the_fermi_level_per_eV_per_atom_of_its_element": {"Zr 4d": 0.62, "Ta 5d": 1.5, "Fe 3d": 0.56}}, "structure": {"cell": {"a": 4.887, "c": 23.97}, "sites": [["Zr", "3a", 0, 0, 0], ["Ta", "3a", 0, 0, 0.127], ["Ta", "3a", 0, 0, 0.4986], ["Ta", "3a", 0, 0, 0.6216], ["Fe", "3a", 0, 0, 0.3116], ["Fe", "3a", 0, 0, 0.8122], ["Fe", "9b", 0.1667, 0.8333, 0.3962], ["Fe", "9b", 0.1669, 0.8331, 0.8946]], "relaxed_in": "r²SCAN", "starting_structure": "a calculated one from the Alexandria database"}, "ground_state": {"method": "r²SCAN", "program": "our DFT code", "energy_above_hull_meV_per_atom": 18, "magnetic_order": "ferrimagnetic"}, "notes_on_the_results": {"notes": ["Within 1.5 eV of the Fermi level the density of states, per eV and atom and averaged over about 0.1 eV, is highest (1.85) at the lower end of that range. Within 1.5 eV of the Fermi level it is lowest (0.36) at −0.60 eV."]}, "run_times": {"this_property": ["Our DFT code, r²SCAN single point with density of states (12 atoms, 9×9×9 k-mesh, 16×16×16 k-mesh for the density of states, spin-polarised): 3.3 min on 16 vCPUs (AMD EPYC)."]}}